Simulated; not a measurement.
{"formula": "Rb2Gd4Ag4S9", "space_group": "C2/m", "property": "Mössbauer parameters", "of": {"nucleus": "155Gd"}, "method": {"name": "r²SCAN", "program": "dft", "known_error": "In our tests its isomer shifts missed 17 measured ones by 0.02 mm/s on average, of a range of 0.7."}, "notes": ["The parameters are for atoms at rest. Velocities are for the γ ray of 86.5 keV. The coupling is eQVzz, for the ground level's tabulated quadrupole moment Q of +1270 mb (Stone, IAEA, INDC(NDS)-0833, 2021). A site's number counts its element's sites in the structure's order.", "The isomer shift is against a source in SmPd₃, from the density at the nucleus by a straight line that is fitted to the measured shifts of 17 sites. Thirteen of those sites are in closely related silicides, and none is in an oxide. In our tests on three metals, Vzz was 0.4 to 1.6 times the measured one.", "Spin–orbit coupling is left out, which can move the gradients at and beside Gd. In our tests it moved some heavy elements' by next to nothing, and Bi's in Bi₂Se₃ by over half.", "The gradients are those of the magnetic state, whose order, uneven filling of the orbitals or slight distortion can give a site a gradient or an asymmetry that the structure's symmetry forbids.", "Where the asymmetry is near 1, the signs and Vzz's axis say little.", "The remaining notes are on the crystal's structure and ground state.", "The gap in r²SCAN is typically 20 to 30% too narrow, by our tests.", "r²SCAN can choose the wrong magnetic order, or give one to a crystal that really has none."], "values": {"sites": {"Gd1": {"isomer_shift_mm_per_s": 0.55, "quadrupole_coupling_mm_per_s": 1.68, "Vzz_1e21_V_per_m2": 3.83, "asymmetry": 0.95, "Vzz_axis": "along a"}, "Gd2": {"isomer_shift_mm_per_s": 0.57, "quadrupole_coupling_mm_per_s": 2.65, "Vzz_1e21_V_per_m2": 6.01, "asymmetry": 0.69, "Vzz_axis": "at 62° to its shortest bond (to S)"}}, "mean_isomer_shift_mm_per_s": 0.56}, "structure": {"cell": {"a": 14.434, "b": 4.137, "c": 16.456, "beta": 109.44}, "sites": [["Rb", "4i", 0.033, 0, 0.772], ["Ag", "4i", 0.2443, 0, 0.2266], ["Ag", "4i", 0.4359, 0, 0.5488], ["Gd", "4i", 0.2347, 0, 0.6076], ["Gd", "4i", 0.3483, 0, 0.9457], ["S", "2a", 0, 0, 0], ["S", "4i", 0.1522, 0, 0.4264], ["S", "4i", 0.2898, 0, 0.0923], ["S", "4i", 0.3578, 0, 0.7798], ["S", "4i", 0.3826, 0, 0.3714]], "relaxed_in": "r²SCAN", "starting_structure": "a guess, made by putting other elements into another crystal's structure, and relaxing or resizing it with learned potentials"}, "ground_state": {"method": "r²SCAN", "program": "dft", "energy_above_hull_meV_per_atom": 10, "magnetic_order": "antiferromagnetic"}, "notes_on_the_results": {"notes": ["No hyperfine field is given, since in our tests at Eu and Gd its contact part was 3 to 8 times the whole measured field."]}, "run_times": {"this_property": ["r²SCAN single point with electric field gradients (19 atoms, 108 k-points, spin-polarised): 3.8 min on 16 vCPUs (Intel Xeon)."]}}